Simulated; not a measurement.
{"formula": "La2Ru2Sn", "space_group": "C2/c", "property": "optical response and colour of a metal", "method": {"name": "r²SCAN", "program": "dft", "known_error": "In our tests on 21 metals, its reflectance near 633 nm missed the measured one by 4 percentage points in the median, but by 19 to 28 in copper, TiN and AuAl₂, and in an earlier test by 38 in VN."}, "notes": ["The spectrum is that of independent particles, without local fields or spin–orbit coupling. The free electrons' damping isn't calculated, but taken as 0.1 eV. The transitions between bands are smeared by 0.1 eV, and their lifetimes, which would smooth peaks and dips, are left out.", "A reflectance is a flat surface's at normal incidence, and the colour is that of its mirror reflection in daylight. They and ε are means over polarisations. The film is free-standing and has that mean ε, and the sunlight is AM1.5G. The sphere is far smaller than the wavelength, and a value for a range is a mean over photon energy.", "r²SCAN misplaces the f levels of La, so the transitions from or to them are unreliable.", "The lowest plasmon is taken as the first energy at which ε₁ rises through zero with an ε₂ under 2, or under 5 if that zero is sharp. The strongest peak of energy loss can lie far higher. Over 8 eV ε₁ often grazes zero, so the plasmon can be many eV wide, and another zero could have counted. Its energy hasn't been tested against measurement."], "structure": {"cell": {"a": 10.22, "b": 5.835, "c": 8.272, "beta": 105.61}, "sites": [["La", "8f", 0.1433, 0.1527, 0.1452], ["Ru", "8f", 0.146, 0.3438, 0.5104], ["Sn", "4e", 0, 0.6258, 0.25]], "relaxed_in": "r²SCAN", "starting_structure": "a calculated one from the Open Quantum Materials Database"}, "values": {"unscreened_plasma_energy_of_free_electrons_eV": 1.99, "least_unscreened_plasma_energy_over_polarisations_eV": 1.5, "polarisation_of_plasmon_and_onset": "in the direction in which the crystal conducts best", "lowest_plasmon_eV": 12.02, "interband_onset_eV": null, "reflectance_percent": {"450 nm": 56, "550 nm": 53, "633 nm": 56, "650 nm": 57}, "permittivity_at_633_nm": {"ε1": 2.2, "ε2": 25}, "interband_ε2": {"0.5 eV": 44, "0.75 eV": 42, "1 eV": 32, "1.25 eV": 32, "1.5 eV": 34, "2 eV": 24, "3 eV": 17, "5 eV": 8.2}, "colour_CIELAB": {"L*": 79, "a*": 2, "b*": -1, "C*": 3}, "sunlight_absorbed_by_an_opaque_piece_percent": 43, "daylight_through_a_10_nm_film_percent": 19, "width_of_hyperbolic_range_eV": 0.0, "absorption_of_a_small_sphere_in_water_um2_per_um3": {"400 to 700 nm": 12, "700 to 1350 nm": 3.6}, "mean_interband_ε2_from_800_to_2500_nm": 36}, "ground_state": {"method": "r²SCAN", "program": "dft", "energy_above_hull_meV_per_atom": 34, "magnetic_order": "none"}, "notes_on_the_results": {"notes": ["The free electrons' plasma energy is 1.99 eV (2.4 at 27° from a, 2.0 along b and 1.5 at 43° from c). The plasmon is given for light polarised in the direction in which the crystal conducts best. That polarisation's ε₁ first rises through zero at 0.27 eV, but with an ε₂ of 75 that is too damped to count as a plasmon. The lowest zero that is sharp, or has little loss, is the plasmon at 12.02 eV.", "Up to 8 eV, the mean ε₂ of the transitions between bands has a local peak of 45 at 0.5 eV. For light polarised in the direction in which the crystal conducts best, the ε₂ of the transitions between bands is already over 1 at 0.3 eV, the lowest energy that is looked at, so no onset is given. A clear window, in which it stays under 1 just above the plasmon, is looked for only where the plasmon lies under 5 eV.", "At 633 nm, by axis, ε is −3.3 + 25i at 18° from a, 4.9 + 26i at 33° from c and 5.0 + 24i along b. Depending on the polarisation, the reflectance runs from 53 to 59%, a contrast of 6 points.", "The absorption of a small sphere of it in water has no strong, clear peak between 0.5 and 5 eV, but rises to 64 μm² per μm³ by 5 eV. The sphere's plasmon needs ε₁ near −3.5 and a small ε₂.", "From 1.70 eV to 2.23 eV, ε₁ is negative for one polarisation and positive for another, and that is the widest of several such stretches. But to count as hyperbolic it has to be larger in size than ε₂ in both, and no such range is 0.05 eV wide. Within that stretch it comes nearest at 2.08 eV, where ε is −3.4 + 21i at 30° from a and 5.0 + 23i along b."]}, "run_times": {"this_property": ["r²SCAN single point with independent-particle optics (10 atoms, 240 k-points, 205 bands, k·p interpolation between the k-points): 5.1 min on 4 vCPUs (AMD EPYC)."]}}